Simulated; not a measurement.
{"material": "amorphous SiO₂/largely crystalline HfO₂ with an oxide layer of 75% Ga and 25% Ba", "family": "dipole layers between amorphous silica and largely crystalline hafnia", "design": {"dopant": "Ga", "codopant": "Ba", "share": 25}, "added_cations_1e14_per_cm2": {"Ba": 1.81, "Ga": 5.44}, "method": "Learned potentials made this structure. NEP89 quenched the two films, and PET-MAD relaxed them, and then, with every mass set to 25 u, melted the middle of the stack at 5000 K, held it at 3200 K for 4.5 ps, cooled it to 1400 K in 9 ps and then to 100 K, and relaxed it. r²SCAN at 500 eV (PAW, Γ point, dipole correction) then relaxed it for up to 12 steps, towards 0.12 eV/Å. Atoms tagged 0 stayed where the potentials put them, and those tagged 2 moved as one body. The undoped stacks' and crystalline oxides' values were calculated beforehand in the DFT code, with the same PAW files. A threshold shift is the vacuum step of a blank, which is the same stack with a layer of HfO₂, less this stack's.", "check_against_measurements": "This method missed its check: for six elements, differences between mean shifts were 0.32 V off, where 0.25 was allowed and predicting no change gives 0.44. That supports a large change's direction, and not its size. The other quantities are unchecked. No measured shift was compared for Ba. No measured shift was compared for Ga.", "limits": "There is no silicon channel, gate metal or fixed charge, and the layer was put at the interface by hand. The potentials have no explicit long-range electrostatics. PET-MAD's energies favour large dipoles more than r²SCAN's do, so it probably exaggerates differences between layers. The slab's free faces can set its gap. The melt's height is fixed by an assumed volume for each oxide, which the added thickness mostly repeats.", "note": "This is one small glass. Its step scatters from glass to glass by 0.6 to 1.2 V, depending on the layer, so only the mean of many is a prediction. A state's shares are as the DFT code divides it among the atoms, and another division would give other shares.", "zero_of_the_shifts": "The blank only adds HfO₂ to HfO₂, which should shift nothing, yet its vacuum step lies 0.26 ± 0.05 V from that of the stack with no layer, for an unknown cause. So the zero of these shifts is unsure by about that much, and those from the blank were mostly more negative than the measured ones.", "threshold_shift_of_all_cells_V": {"mean": -0.39, "standard_error": 0.079, "cells": 128, "mean_from_the_stack_with_no_layer": -0.126}, "r2SCAN": {"vacuum_step_hafnia_less_silica_eV": -1.586, "slab_gap_eV": 4.119, "highest_filled_state_shares": {"Si": 0.02, "O": 0.96, "Hf": 0.0, "Ga": 0.01, "Ba": 0.01}, "lowest_empty_state_shares": {"Si": 0.0, "O": 0.4, "Hf": 0.58, "Ga": 0.01, "Ba": 0.0}, "threshold_shift_V": 0.113, "largest_force_left_eV_per_angstrom": 0.102, "dopants": {"Ba": {"effective_coordination_number": 5.38, "oxygen_bond_angstrom": 2.692, "share_of_its_oxygens_on_Si": 0.33, "share_of_its_oxygens_on_Hf": 0.58}, "Ga": {"effective_coordination_number": 4.23, "oxygen_bond_angstrom": 1.876, "share_of_its_oxygens_on_Si": 0.33, "share_of_its_oxygens_on_Hf": 0.57}}, "Si_O_Si_bridges": 44, "oxygens_on_one_Si": 8, "O_O_bonds": 0}, "structure_from_the_learned_potentials": {"cell_angstrom": [10.5, 10.5, 29.0], "elements": "Si Si O O O O O Si O O Si O O O Si O O O Si O O Si Si O O O O Si O O O O Si O Si O Si O Si O O O O O Si O Si Si Si O O Si Si O O O O O O Si O O O O O Si O Si Si O Si O O O O Hf O Hf Hf Hf O O O O O O Hf Hf Hf O O O Hf Hf Hf O O O O O Hf O O O O Hf Hf O O Hf O Hf O O O Hf Hf O O O Hf Hf O O Hf O Hf Hf O Hf O Hf O O O O O O O O O O O O Ga Ga O O O Ga O O Ba O O O Ga O Ga Ga O O Ba", "tags": "0001110101000000110010010001101100011110110111111000000001011011000101102221221221121121121221121121222211112222121212121211112221221111111122221111111111111111111", "positions_angstrom": [[7.484, 8.54, 6.291], [7.099, 0.85, 6.28], [1.597, 6.34, 5.949], [10.158, 9.376, 14.32], [5.34, 4.286, 12.192], [8.318, 0.432, 11.685], [4.735, 9.194, 8.958], [1.086, 10.284, 10.257], [6.748, 2.186, 5.413], [2.075, 1.071, 10.075], [2.865, 2.581, 6.416], [6.34, 3.605, 7.524], [8.898, 7.745, 6.338], [1.711, 3.65, 5.979], [1.023, 4.974, 6.59], [5.766, 0.5, 7.179], [2.824, 5.207, 12.151], [7.886, 4.783, 12.172], [5.43, 6.338, 6.054], [4.28, 2.982, 5.776], [7.083, 2.638, 10.856], [6.027, 9.98, 8.43], [9.657, 0.68, 8.11], [9.766, 4.654, 9.745], [5.428, 6.012, 7.67], [2.886, 7.628, 7.906], [1.308, 4.886, 8.192], [3.771, 3.888, 12.064], [9.184, 7.194, 11.82], [9.919, 5.189, 6.398], [6.603, 0.28, 9.72], [0.087, 5.017, 12.413], [6.574, 5.019, 8.306], [10.076, 2.051, 8.904], [5.82, 3.424, 5.983], [1.422, 3.453, 10.124], [6.896, 1.042, 11.14], [3.286, 3.037, 13.36], [1.384, 5.961, 12.055], [6.456, 7.503, 5.625], [5.777, 0.893, 12.273], [1.261, 6.362, 10.479], [7.07, 8.876, 7.839], [1.297, 7.274, 13.026], [6.687, 4.148, 11.29], [6.44, 4.933, 9.893], [9.104, 5.749, 12.587], [3.093, 2.131, 14.701], [9.721, 1.064, 12.176], [3.097, 2.569, 8.015], [2.08, 8.963, 5.819], [1.762, 10.338, 6.65], [2.645, 7.499, 6.301], [8.332, 1.097, 7.299], [2.472, 10.2, 8.094], [7.482, 9.965, 5.479], [10.321, 6.966, 8.349], [2.184, 9.025, 10.188], [4.007, 6.961, 5.612], [0.431, 5.749, 9.268], [4.119, 0.892, 14.588], [2.395, 1.121, 5.895], [10.211, 10.152, 9.328], [3.785, 3.046, 10.642], [0.201, 0.15, 6.979], [9.241, 6.435, 7.228], [7.943, 5.784, 7.919], [10.338, 3.155, 10.05], [3.154, 8.936, 8.827], [0.456, 0.016, 11.782], [2.635, 2.516, 9.616], [5.884, 4.93, 5.327], [5.638, 4.078, 21.657], [5.64, 7.579, 21.65], [8.166, 0.585, 21.851], [0.34, 7.448, 19.289], [8.163, 7.583, 21.848], [4.382, 0.578, 23.234], [5.596, 0.613, 19.47], [9.631, 4.081, 23.246], [2.912, 7.575, 21.841], [1.63, 3.869, 18.036], [0.622, 6.535, 17.482], [0.391, 0.591, 21.653], [1.251, 5.751, 20.036], [5.992, 5.917, 16.105], [4.383, 4.076, 23.24], [8.283, 2.258, 18.045], [4.568, 7.328, 16.519], [5.672, 2.33, 23.614], [2.862, 8.636, 16.562], [0.387, 4.079, 21.663], [9.632, 7.582, 23.235], [5.178, 4.148, 16.211], [5.752, 3.944, 19.483], [3.232, 2.324, 23.669], [10.398, 9.299, 18.394], [1.52, 2.331, 19.992], [0.423, 9.333, 23.597], [7.118, 0.34, 14.861], [1.8, 9.329, 22.13], [0.39, 7.577, 21.652], [2.916, 0.582, 21.843], [3.233, 9.326, 23.655], [8.903, 7.407, 19.069], [0.502, 0.46, 19.521], [3.042, 2.402, 18.304], [8.357, 9.201, 16.408], [8.482, 5.836, 23.667], [9.635, 0.582, 23.237], [5.642, 0.589, 21.655], [1.796, 2.329, 22.143], [9.587, 1.44, 13.765], [5.671, 9.33, 23.601], [9.349, 1.594, 16.338], [7.048, 5.831, 22.139], [3.031, 9.539, 18.273], [8.163, 4.082, 21.86], [0.322, 4.162, 15.45], [3.233, 5.831, 23.665], [5.607, 7.728, 19.546], [7.05, 9.333, 22.138], [1.788, 0.722, 18.019], [4.309, 4.156, 18.133], [8.363, 9.32, 18.435], [6.971, 2.308, 19.905], [4.38, 7.576, 23.229], [1.795, 5.826, 22.142], [8.484, 9.332, 23.666], [1.633, 5.125, 16.549], [0.422, 5.833, 23.613], [7.048, 2.332, 22.145], [4.394, 2.306, 19.813], [9.496, 3.584, 18.792], [4.445, 9.472, 19.776], [9.08, 0.734, 19.166], [6.399, 5.826, 19.898], [6.772, 3.626, 17.616], [6.971, 9.384, 20.027], [6.397, 8.182, 17.745], [8.484, 2.331, 23.673], [5.671, 5.83, 23.606], [0.424, 2.328, 23.616], [2.912, 4.077, 21.857], [6.504, 9.724, 16.237], [5.84, 1.378, 14.032], [5.231, 8.775, 15.37], [1.601, 1.508, 14.784], [3.965, 7.364, 18.484], [9.98, 7.899, 13.349], [4.247, 0.658, 17.879], [9.91, 2.491, 11.447], [8.464, 6.16, 16.605], [9.101, 6.338, 14.135], [1.695, 9.237, 19.958], [6.898, 0.44, 17.804], [0.032, 2.415, 15.11], [3.31, 2.983, 16.1], [8.956, 0.045, 15.117], [0.565, 4.041, 19.645], [5.922, 3.022, 14.831], [3.43, 5.723, 15.872], [2.443, 9.408, 14.134]]}, "structure_after_r2SCAN": {"cell_angstrom": [10.5, 10.5, 29.0], "elements": "Si Si O O O O O Si O O Si O O O Si O O O Si O O Si Si O O O O Si O O O O Si O Si O Si O Si O O O O O Si O Si Si Si O O Si Si O O O O O O Si O O O O O Si O Si Si O Si O O O O Hf O Hf Hf Hf O O O O O O Hf Hf Hf O O O Hf Hf Hf O O O O O Hf O O O O Hf Hf O O Hf O Hf O O O Hf Hf O O O Hf Hf O O Hf O Hf Hf O Hf O Hf O O O O O O O O O O O O Ga Ga O O O Ga O O Ba O O O Ga O Ga Ga O O Ba", "tags": "0001110101000000110010010001101100011110110111111000000001011011000101102221221221121121121221121121222211112222121212121211112221221111111122221111111111111111111", "positions_angstrom": [[7.484, 8.54, 6.291], [7.099, 0.85, 6.28], [1.597, 6.34, 5.949], [10.471, 9.096, 14.274], [5.396, 4.117, 12.189], [8.376, 0.329, 11.624], [4.735, 9.194, 8.958], [1.077, 10.214, 10.225], [6.748, 2.186, 5.413], [2.039, 1.016, 10.06], [2.865, 2.581, 6.416], [6.34, 3.605, 7.524], [8.898, 7.745, 6.338], [1.711, 3.65, 5.979], [1.023, 4.974, 6.59], [5.766, 0.5, 7.179], [2.866, 4.888, 12.147], [7.925, 4.647, 12.153], [5.43, 6.338, 6.054], [4.28, 2.982, 5.776], [7.129, 2.541, 10.825], [6.027, 9.98, 8.43], [9.657, 0.68, 8.11], [9.792, 4.615, 9.76], [5.428, 6.012, 7.67], [2.886, 7.628, 7.906], [1.308, 4.886, 8.192], [3.864, 3.616, 12.061], [9.293, 7.016, 11.864], [9.919, 5.189, 6.398], [6.683, 0.256, 9.658], [0.139, 4.775, 12.34], [6.574, 5.019, 8.306], [10.076, 2.051, 8.904], [5.82, 3.424, 5.983], [1.469, 3.408, 10.116], [6.971, 0.946, 11.086], [3.457, 2.682, 13.326], [1.462, 5.686, 12.023], [6.456, 7.503, 5.625], [5.844, 0.66, 12.169], [1.328, 6.241, 10.493], [7.07, 8.876, 7.839], [1.432, 6.932, 13.066], [6.726, 4.04, 11.264], [6.46, 4.872, 9.895], [9.183, 5.547, 12.566], [3.3, 1.643, 14.565], [9.781, 0.928, 12.126], [3.097, 2.569, 8.015], [2.08, 8.963, 5.819], [1.762, 10.338, 6.65], [2.645, 7.499, 6.301], [8.332, 1.097, 7.299], [2.472, 10.2, 8.094], [7.482, 9.965, 5.479], [10.321, 6.966, 8.349], [2.183, 8.968, 10.167], [4.007, 6.961, 5.612], [0.433, 5.733, 9.272], [4.327, 0.41, 14.439], [2.395, 1.121, 5.895], [10.192, 10.126, 9.309], [3.851, 2.839, 10.618], [0.201, 0.15, 6.979], [9.241, 6.435, 7.228], [7.943, 5.784, 7.919], [10.38, 3.116, 10.074], [3.154, 8.936, 8.827], [0.485, -0.122, 11.747], [2.649, 2.436, 9.602], [5.884, 4.93, 5.327], [5.934, 3.229, 21.53], [5.937, 6.73, 21.523], [8.462, -0.264, 21.724], [0.624, 6.645, 19.201], [8.459, 6.734, 21.721], [4.678, -0.271, 23.107], [5.881, -0.206, 19.353], [9.928, 3.232, 23.119], [3.208, 6.726, 21.714], [1.882, 3.044, 17.925], [1.052, 5.791, 17.421], [0.687, -0.258, 21.526], [1.554, 4.925, 19.924], [6.393, 5.218, 16.062], [4.679, 3.227, 23.113], [8.549, 1.515, 18.009], [4.974, 6.652, 16.338], [5.968, 1.481, 23.487], [3.219, 7.888, 16.419], [0.683, 3.229, 21.536], [9.928, 6.732, 23.108], [5.467, 3.514, 16.162], [6.017, 3.136, 19.378], [3.528, 1.475, 23.542], [10.686, 8.481, 18.27], [1.813, 1.494, 19.866], [0.719, 8.484, 23.47], [7.338, -0.195, 14.748], [2.096, 8.48, 22.003], [0.686, 6.728, 21.525], [3.212, -0.268, 21.717], [3.529, 8.477, 23.528], [9.193, 6.596, 18.885], [0.797, -0.378, 19.389], [3.318, 1.585, 18.196], [8.652, 8.637, 16.24], [8.778, 4.987, 23.541], [9.931, -0.267, 23.111], [5.938, -0.261, 21.528], [2.092, 1.479, 22.016], [9.672, 1.173, 13.729], [5.967, 8.48, 23.475], [9.633, 1.048, 16.279], [7.344, 4.982, 22.012], [3.346, 8.712, 18.16], [8.459, 3.233, 21.733], [0.603, 3.656, 15.409], [3.529, 4.982, 23.539], [5.959, 6.913, 19.393], [7.346, 8.484, 22.011], [2.082, -0.105, 17.893], [4.548, 3.398, 18.08], [8.653, 8.535, 18.252], [7.256, 1.486, 19.807], [4.676, 6.727, 23.102], [2.091, 4.977, 22.015], [8.78, 8.483, 23.539], [2.065, 4.382, 16.509], [0.718, 4.984, 23.487], [7.344, 1.483, 22.018], [4.677, 1.476, 19.694], [9.746, 2.862, 18.733], [4.759, 8.637, 19.657], [9.393, -0.06, 19.015], [6.704, 5.002, 19.782], [7.034, 2.859, 17.543], [7.295, 8.568, 19.892], [6.725, 7.47, 17.594], [8.78, 1.482, 23.546], [5.967, 4.981, 23.479], [0.72, 1.479, 23.49], [3.208, 3.228, 21.73], [6.802, 9.089, 16.073], [6.067, 0.866, 13.949], [5.567, 8.133, 15.183], [1.813, 1.016, 14.626], [4.34, 6.571, 18.304], [10.161, 7.591, 13.406], [4.536, -0.153, 17.756], [9.975, 2.376, 11.444], [8.901, 5.214, 16.537], [9.243, 6.04, 14.141], [1.988, 8.395, 19.831], [7.175, -0.288, 17.696], [0.275, 1.924, 15.03], [3.54, 2.376, 16.022], [9.179, -0.38, 15.052], [0.857, 3.227, 19.534], [6.202, 2.498, 14.716], [3.843, 5.01, 15.769], [2.715, 8.918, 14.12]]}, "run_times": ["melt and quench of 2 cells with the learned potential PET-MAD, 64 runs (163 atoms): 2,168 to 7,586 s each on 4 vCPUs (AMD EPYC, Intel Xeon).", "r²SCAN relaxation, 128 runs (163 atoms): 116 to 710 s each on 16 vCPUs (AMD EPYC, Intel Xeon).", "HSE06 single point, 4 runs (163 atoms): 454 to 679 s each on 16 vCPUs (AMD EPYC)."]}